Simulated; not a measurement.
{"material": "amorphous La₃₁Te₆₉ oxide", "nominal_atomic_percent": {"La": 10.9, "O": 64.85, "Te": 24.25}, "how_its_cells_were_made": "The learned potential PET-MAD-S 1.6 cooled 6 melts of about 99 atoms (starting temperature 3300 to 3700 K) at 73 to 82 K/ps, with its pressure corrected to DFT's, to 45% of their starting temperature, and then to 300 K in a few ps. VASP, in r²SCAN+rVV10 without spin, then relaxed each glass's atoms and volume at 0 K. Springs kept the hot anions from pairing. So fast a quench leaves more disorder than a real glass has, and the composition may really crystallise or unmix.", "cell": "Number 4 of 6. One cell's values scatter about the glass's.", "atoms_in_the_cell": {"La": 12, "O": 66, "Te": 24}, "structure": {"method": "A learned potential's quench, last relaxed in r²SCAN+rVV10 by our DFT code.", "cubic_cell_side_angstrom": 11.997, "positions_angstrom": {"La": [[9.26, 8.46, 4.1], [1.85, 9.24, 3.97], [7.69, 0.25, 3.71], [10.02, 9.85, 8.88], [11.14, 5.91, 2.4], [5.31, 2.59, 0.99], [2.16, 4.08, 8.27], [2.53, 4.31, 3.46], [8.47, 4.38, 11.82], [0.02, 7.09, 6.28], [6.17, 10.12, 6.77], [10.96, 11.02, 0.61]], "O": [[2.1, 4.48, 11.21], [11.17, 1.47, 3.55], [2.16, 7.54, 11.14], [7.56, 3.27, 6.48], [3.31, 4.78, 6.33], [10.21, 3.87, 1.49], [0.86, 11.5, 4.95], [7.81, 1.87, 0.23], [3.75, 2.3, 3.08], [6.96, 8.47, 2.76], [8.85, 4.43, 9.58], [2.98, 1.78, 0.31], [9.23, 11.6, 10.76], [1.27, 10.06, 11.71], [3.85, 10.61, 6.71], [9.93, 8.7, 1.69], [5.69, 10.13, 9.2], [2.16, 6.74, 4.76], [8.76, 11.22, 7.15], [8.51, 11.47, 1.45], [1.51, 2.56, 4.87], [10.55, 8.97, 11.1], [2.91, 2.2, 9.54], [1.09, 3.27, 1.71], [4.26, 8.59, 4.09], [0.42, 10.91, 2.46], [9.0, 1.24, 5.57], [7.32, 8.24, 5.73], [11.72, 4.0, 9.43], [6.13, 10.54, 4.3], [7.08, 4.25, 1.86], [8.35, 8.33, 8.3], [5.56, 0.47, 2.41], [0.76, 2.02, 7.49], [5.25, 1.15, 11.03], [3.03, 11.58, 10.23], [7.31, 6.54, 0.46], [2.72, 8.84, 1.71], [9.47, 10.83, 4.32], [5.47, 2.66, 8.63], [4.15, 5.15, 9.37], [0.02, 4.59, 4.02], [0.9, 0.47, 11.99], [6.49, 0.45, 6.22], [6.13, 4.09, 11.06], [1.44, 6.34, 8.43], [0.35, 4.66, 6.61], [1.71, 8.93, 6.34], [10.05, 6.4, 0.11], [11.43, 11.64, 8.32], [4.58, 5.54, 4.1], [11.56, 7.7, 3.95], [8.66, 6.33, 2.9], [6.77, 2.4, 3.9], [10.09, 2.13, 8.35], [5.56, 7.78, 7.86], [1.79, 6.18, 1.42], [10.67, 6.32, 8.51], [0.03, 8.55, 8.7], [3.89, 4.44, 1.38], [9.35, 3.66, 4.13], [3.16, 11.46, 3.37], [3.1, 8.82, 8.78], [9.55, 6.81, 6.0], [10.72, 1.34, 0.85], [10.62, 9.49, 6.34]], "Te": [[5.38, 9.48, 2.91], [3.87, 6.41, 5.58], [6.88, 6.14, 2.25], [2.58, 11.61, 0.05], [1.31, 2.67, 11.98], [2.3, 10.15, 7.63], [10.23, 4.31, 8.32], [0.17, 6.93, 9.64], [11.85, 3.26, 5.42], [1.0, 0.51, 3.4], [7.59, 3.9, 4.65], [7.72, 0.03, 11.81], [5.84, 4.42, 9.23], [3.19, 5.71, 0.15], [10.36, 11.34, 5.95], [1.32, 8.32, 0.62], [11.76, 1.4, 8.93], [7.97, 7.03, 7.02], [4.88, 8.48, 9.43], [9.17, 8.06, 0.09], [4.41, 0.78, 3.91], [7.9, 1.35, 7.09], [4.36, 1.05, 9.4], [9.88, 2.19, 2.27]]}}, "density": {"method": "The volume that VASP's r²SCAN+rVV10 gave after the learned potential's quench.", "known_error": "It was 4% from the measured density (root mean square) in 45 oxide glasses and dense films.", "g_per_cm3": 5.56}, "thermal_conductivity": {"method": "Calculated by the harmonic theory of Allen and Feldman, in r²SCAN+rVV10 without spin, by our plane-wave PAW DFT code. That relaxed the cell's atoms again at its volume, to 0.003 eV/Å, and found its force constants by perturbation theory, at 500 eV and Γ. They were interpolated to 4×4×4 wavevectors, with the long-ranged forces of the Born charges. A mode's diffusivity sums its couplings to the others by the heat flux, and we gave that sum's delta function a Gaussian's standard deviation of 0.8 meV, which is four spacings of the lower half of the modes. The modes have Bose–Einstein statistics, and the structure is frozen at every temperature. Anharmonicity, the long free paths of sound waves, any electrons' heat and a film's interfaces are left out.", "known_error": "It usually reads low, and it failed its check on films. For about 55 bulk oxide glasses at room temperature, it gave a median 0.8 of the measured value, and 0.65 to 1.1 for eight in ten. About a quarter of those were measured as diffusivities, which we multiplied by our own heat capacities. For 19 oxide and nitride films the median was 0.8 too, but that range was 0.5 to 1.6, and it predicted the changes between one laboratory's films no better than assuming none. In–Zn and In–Ga–Zn oxides read 0.45 to 0.75, and no oxide of Hf or Zr could be checked. Other temperatures are nearly unchecked, and the cold values can be much lower still, as Si₃N₄'s was at 100 K.", "at_300_k_w_per_m_k": 0.452, "along_x_y_and_z_at_300_k_w_per_m_k": [0.427, 0.542, 0.388], "by_temperature_w_per_m_k": {"100 K": 0.283, "150 K": 0.352, "200 K": 0.397, "250 K": 0.429, "300 K": 0.452, "400 K": 0.482, "500 K": 0.499, "600 K": 0.509}}, "dielectric_response": {"method": "Perturbation theory in r²SCAN+rVV10 by our DFT code, on a shifted 2×2×2 mesh, with the ions' part from the harmonic modes at Γ. One soft mode can dominate that part in a cell.", "known_error": "These weren't themselves checked against measurements. In 356 oxide cells both constants were a median 2% above those of a method in VASP, whose static constant erred by about 25% against measured oxides. That one was 1.6 to 1.8 times too high for five of nine films with much La or Zr, and only 0.4 to 0.6 of the four highest measured constants, those of Nb₂O₅, SrTa₂O₆, LaLuO₃ and a bismuth borate.", "electronic_dielectric_constant": 4.05, "static_dielectric_constant": 19.5, "mean_born_charges_e": {"La": 4.29, "O": -2.09, "Te": 3.6}}, "run_times": ["r²SCAN+rVV10 relaxation, perturbation theory with a field and Allen–Feldman sums in our DFT code (102 atoms): 858 s on 16 vCPUs (AMD EPYC)."]}